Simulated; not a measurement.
{"formula": "Ca5Sn3H", "space_group": "I4/mcm", "property": "a calculation that gave no result", "of": {"calculation": "magnetocrystalline anisotropy", "settings": {"functional": "r2SCAN", "self-consistent": false}}, "method": {"name": "magnetocrystalline anisotropy, for the crystal as relaxed in r²SCAN", "program": "dft"}, "caution": "The crystal's structure or ground state is in some doubt; see the notes after the results.", "structure": {"cell": {"a": 8.163, "c": 14.96}, "sites": [["Ca", "4c", 0, 0, 0], ["Ca", "16l", 0.1617, 0.6617, 0.1517], ["Sn", "4a", 0, 0, 0.25], ["Sn", "8h", 0.3742, 0.8742, 0], ["H", "4b", 0, 0.5, 0.25]], "relaxed_in": "r²SCAN", "starting_structure": "a calculated one from the Materials Project"}, "ground_state": {"method": "r²SCAN", "program": "dft", "energy_above_hull_meV_per_atom": 0, "magnetic_order": "ferromagnetic", "kind_of_order_is_decided_in_this_method": false}, "notes_on_the_results": {"notes": ["The anisotropy is not settled, since the spins' response to spin–orbit coupling could not be solved.", "The remaining notes are on the crystal's structure and ground state.", "The magnetic order is undecided, since the lowest states are too close to rank with confidence. DFT often gives a metal weak moments that the real one lacks, so this one's may not be real."]}, "run_times": {"this_calculation": ["r²SCAN single point with force-theorem magnetic anisotropy, stopped by an error (18 atoms, 75 k-points, spin-polarised): 52 s on 16 vCPUs (AMD EPYC)."]}}